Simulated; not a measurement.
{"formula": "U2Al3C4", "space_group": "P6_3/mmc", "property": "Bader charges", "method": {"name": "r²SCAN, with Bader's analysis of the density", "program": "our DFT code", "known_error": "In our tests on over 100 crystals, our DFT code's and VASP's mean charges of an element differed by 0.01 e in the median, and by about 0.3 e at most, in perchlorates, where our DFT code's match a calculation with all the electrons."}, "notes": ["Sites are numbered by element in the order of the structure's list, and are given only where an element's atoms differ by 0.05 e or more.", "A Bader charge is not an oxidation state: in a salt it's usually smaller, and in an alloy it also counts how the atoms share the space.", "Our own script averages the atoms' charges, and gives any maximum of the density on a bond between two like atoms of a non-metal or metalloid to those atoms.", "Electrons between the atoms, as in an electride, count as an atom's unless the density has a maximum there.", "The values leave out spin–orbit coupling.", "The remaining notes are on the crystal's structure and ground state.", "A partly filled 5f shell has several states in r²SCAN, and a calculation can end in one that is up to 0.1 eV per atom above the lowest, with another gap and another ranking of the magnetic orders. In our tests, r²SCAN's volumes for metals with moments on uranium ran from 4% too small to 7% too large. In our tests against measurement, r²SCAN bound uranium's carbides too weakly, by 0.05 to 0.3 eV per atom, and most where they have least carbon.", "DFT can miss strong correlation in the 5f bands of uranium, so the real states at the Fermi level may be quite different.", "r²SCAN can give a metal moments that are too large, or that the real one lacks, and can choose the wrong order."], "caution": "The crystal's structure or ground state is in some doubt; see the notes after the results.", "structure": {"cell": {"a": 3.414, "c": 23.61}, "sites": [["U", "4f", "1/3", "2/3", 0.5635], ["Al", "2c", "1/3", "2/3", 0.25], ["Al", "4e", 0, 0, 0.165], ["C", "2a", 0, 0, 0], ["C", "2b", 0, 0, 0.25], ["C", "4f", "1/3", "2/3", 0.1358]], "relaxed_in": "r²SCAN", "starting_structure": "a calculated one from the Materials Project"}, "values": {"mean_charges_e": {"U": 1.67, "Al": 2.33, "C": -2.58}, "charges_of_unlike_sites_e": {"C1": -1.83, "C2": -3.23, "C3": -2.64}, "mean_basin_volumes_Å3": {"U": 18.0, "Al": 4.5, "C": 17.4}}, "ground_state": {"method": "r²SCAN", "program": "our DFT code", "energy_above_hull_meV_per_atom": 20, "magnetic_order": "antiferromagnetic"}, "notes_on_the_results": {"notes": ["The remaining notes are on the crystal's structure and ground state.", "The crystal's relaxation began in space group P6_3mc with 18 atoms in the primitive cell, and ended within 0.03 Å of the higher symmetry of space group P6_3/mmc.", "The ground state's moments on uranium are the spins alone, without the orbital moments that spin–orbit coupling brings. The real moments on uranium, and their order, may be quite different, and in many such metals they vanish."]}, "run_times": {"this_property": ["Our DFT code, r²SCAN single point with Bader charges (18 atoms, 675 k-points, spin-polarised): 65 s on 16 vCPUs (AMD EPYC)."]}}